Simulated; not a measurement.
{"formula": "Mg3Cr2Si3O12", "space_group": "Ia-3d", "property": "orbital make-up of the electronic states", "method": {"name": "r²SCAN+U (U = 1 eV on Cr), with Löwdin's projections of the states", "program": "our DFT code", "known_error": "In our tests on eleven compounds of Cr to Ni, VASP's U, which acts on other orbitals than our DFT code's, gave the d states 1 to 9 points more of the valence edge, in one made the lowest empty state another band's, and moved the d states' centre up by up to 0.4 eV and the anion's p down by up to 0.6 in the five where those were compared, while another choice of orbitals often changes a share by 10 to 60% of itself."}, "notes": ["Our DFT code projects the states on free atoms' orbitals, made orthogonal by Löwdin's method, and our own script averages over energy, so counts and shares are approximate.", "A shell's centre is the mean energy of the middle 80% of its filled states, over all its element's atoms, and its marks are the means around their 10% and 90% points. Its count includes its share of the bonds, so a formally empty shell has one too.", "What a shell has below the lowest energy that is counted, as in the 2s bands of N, O and F, is left out, so its count can be short.", "Energies are from the valence-band top, and states are counted down to −12 eV. A shell may have gaps between its marks, so its centre is a mean and needn't be a level. Weight in a distant band can pull a mark far out, and the centre too.", "The U lowers the filled states of the shell that it acts on and raises the empty ones, so these figures depend on its size.", "The shares of the highest filled and the lowest empty state are means over any states that are degenerate with them. Those within 0.3 eV can differ, since a flatter band nearby can outweigh that state.", "The rest of the states lies in shells that aren't named, such as most elements' outer s, or in no orbital, as between the atoms. Most metals' empty p shells aren't projected on, so their neighbours' counts and shares take in part of that weight.", "The remaining notes are on the crystal's structure and ground state.", "In our tests on oxides, the gap in r²SCAN with a U missed measured ones by 0.5 eV on average, and was about as often too wide as too narrow.", "r²SCAN+U can choose the wrong magnetic order, or give one to a crystal that really has none."], "caution": "The crystal's structure or ground state is in some doubt; see the notes after the results.", "structure": {"cell": {"a": 11.609}, "sites": [["Mg", "24c", 0.125, 0, 0.25], ["Cr", "16a", 0, 0, 0], ["Si", "24d", 0.375, 0, 0.25], ["O", "96h", 0.0338, 0.0541, 0.657]], "relaxed_in": "r²SCAN+U (U = 1 eV on Cr)", "starting_structure": "a calculated one from the Materials Project"}, "values": {"filled_shells": {"Cr 3d": {"electrons_per_atom": 4.1, "centre_eV": -2.12, "lower_mark_eV": -5.8, "upper_mark_eV": -0.2}, "Si 3p": {"electrons_per_atom": 0.9, "centre_eV": -5.32, "lower_mark_eV": -6.4, "upper_mark_eV": -2.9}, "O 2p": {"electrons_per_atom": 5.2, "centre_eV": -3.71, "lower_mark_eV": -6.4, "upper_mark_eV": -1.6}}, "shares_within_0.3_eV_of_the_valence_band_top_percent": {"Cr 3d": 60, "O 2p": 35, "Si 3p": 1, "the rest": 3}, "shares_within_0.3_eV_of_the_conduction_band_bottom_percent": {"Cr 3d": 67, "O 2p": 19, "Si 3p": 3, "the rest": 11}, "shares_of_the_highest_filled_state_percent": {"Cr 3d": 57, "O 2p": 39, "Si 3p": 1, "the rest": 3}, "shares_of_the_lowest_empty_state_percent": {"Cr 3d": 69, "O 2p": 17, "Si 3p": 3, "the rest": 12}}, "ground_state": {"method": "r²SCAN+U", "program": "our DFT code", "energy_above_hull_meV_per_atom": 49, "magnetic_order": "antiferromagnetic", "kind_of_order_is_decided_in_this_method": false}, "notes_on_the_results": {"notes": ["The remaining notes are on the crystal's structure and ground state.", "The magnetic order is undecided, since the lowest states are too close to rank with confidence.", "The gap depends on the order: in r²SCAN+U and on the same k-points, another state, with a net moment of 1.5 μB per formula unit, has a gap that is 0.15 eV narrower."]}, "run_times": {"this_property": ["Our DFT code, r²SCAN+U single point with density of states (80 atoms, 3×3×3 k-mesh, 7×7×7 k-mesh for the density of states, spin-polarised): 4.0 min on 16 vCPUs (AMD EPYC)."]}}